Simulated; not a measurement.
{"formula": "KCuP2O6", "space_group": "C2/c", "property": "effective masses", "method": {"name": "r²SCAN without spin–orbit coupling or phonons, as the bare bands' conductivity masses, averaged over each edge's carriers at 300 K", "program": "The DFT code and BoltzTraP2 26.3.1", "known_error": "We have no test on bands as narrow as its holes', whose masses depend strongly on the functional, and whose real carriers often hop as small polarons, while in our tests the electrons' masses of 12 semiconductors were 8% off HSE06's."}, "notes": ["A carrier's mass is the harmonic mean over directions.", "The distance to the next band is the least at one k-point, among the states within 0.1 eV of the edge.", "A density-of-states mass gives the effective density of states at 300 K, and can lie under the conductivity mass where a band isn't parabolic.", "Values are capped at 50 mₑ. A heavier mass is only rough, and the interpolation's noise can make it far too light.", "The remaining notes are on the crystal's structure and ground state.", "r²SCAN binds monovalent Cu in oxides too weakly against divalent Cu and the metal, by about 0.1 eV for each Cu atom in our test against measurement. So it makes Cu₂O unstable against CuO and Cu, though the real one is stable.", "r²SCAN puts Cu's and Ag's filled d levels too high, so such a compound's gap is typically 0.8 to 1.5 eV too narrow, and can close."], "values": {"electron_mass_mₑ": 0.67, "electron_masses_by_direction_mₑ": {"at 26° from the normal to the ab plane": 0.53, "along b": 0.72, "at 4° from [10−1]": 0.83}, "electron_density_of_states_mass_mₑ": 0.67, "effective_density_of_conduction_states_at_300_K_per_cm3": 1.4e+19, "conduction_bottom_at": "Γ", "distance_to_the_next_conduction_band_eV": 1.51, "hole_mass_mₑ": "over 50", "hole_masses_by_direction_mₑ": {"at 13° from a": 50, "along b": "over 50", "at 13° from the normal to the ab plane": "over 50"}, "hole_density_of_states_mass_mₑ": 32, "effective_density_of_valence_states_at_300_K_per_cm3": 4.6e+21, "valence_top_at": "Γ", "distance_to_the_next_valence_band_eV": 0.0}, "structure": {"cell": {"a": 10.545, "b": 11.883, "c": 4.656, "beta": 99.09}, "sites": [["K", "4e", 0, 0.1222, 0.25], ["Cu", "4e", 0, 0.6755, 0.25], ["P", "8f", 0.2106, 0.4253, 0.1751], ["O", "8f", 0.1248, 0.3271, 0.0761], ["O", "8f", 0.1486, 0.0882, 0.7876], ["O", "8f", 0.1647, 0.4673, 0.4703]], "relaxed_in": "r²SCAN", "starting_structure": "a calculated one from the Alexandria database"}, "ground_state": {"method": "r²SCAN", "program": "dft", "energy_above_hull_meV_per_atom": 62, "magnetic_order": "none"}, "notes_on_the_results": {"notes": ["Holes, whose edge lies at Γ: 49.5 mₑ at 13° from a, 58 along b and 72 at 13° from the normal to the ab plane, with a harmonic mean of 59. Their density-of-states mass, with all bands and valleys, is 32.3 mₑ. At the edge's own wavevector, the next band lies 0.10 eV lower. Among the states within 0.1 eV of the edge, that vertical distance falls to zero."]}, "run_times": {"this_property": ["r²SCAN single point with band energies, 5 runs (20 atoms, 36 k-points): from 9 s (bands at 171 k-points) to 28 s (bands at 320 k-points) on 16 vCPUs, summing to 83 s.", "r²SCAN single point with band energies (20 atoms, 36 k-points, bands at 1 k-point): 10 s on 4 vCPUs (Intel Xeon).", "BoltzTraP2, band interpolation and Boltzmann transport (20 atoms, 9 bands, 374 irreducible k-points): 7 s on 4 vCPUs (Intel Xeon).", "Together these used 23 vCPU-minutes."]}}